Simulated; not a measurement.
{"formula": "CoRhPt", "space_group": "I4mm", "property": "optical response and colour of a metal", "method": {"name": "r²SCAN", "program": "dft", "known_error": "In our tests on 21 metals, its reflectance near 633 nm missed the measured one by 4 percentage points in the median, but by 19 to 28 in copper, TiN and AuAl₂, and in an earlier test by 38 in VN."}, "notes": ["The spectrum is that of independent particles, without local fields or spin–orbit coupling. The free electrons' damping isn't calculated, but taken as 0.1 eV. The transitions between bands are smeared by 0.1 eV, and their lifetimes, which would smooth peaks and dips, are left out.", "A reflectance is a flat surface's at normal incidence, and the colour is that of its mirror reflection in daylight. They and ε are means over polarisations. The film is free-standing and has that mean ε, and the sunlight is AM1.5G. The sphere is far smaller than the wavelength, and a value for a range is a mean over photon energy.", "These are the figures of the magnetic order that is given, and can change much with that order. The plasma energy and colour can be far off if the moments are false.", "The lowest plasmon is taken as the first energy at which ε₁ rises through zero with an ε₂ under 2, or under 5 if that zero is sharp.", "The remaining notes are on the crystal's structure and ground state.", "r²SCAN puts the magnetic metals Cr, Fe and Co too low in energy beside many of their compounds, so one that has been made can seem unstable, most of all where that element is among its competing phases.", "The magnetic orders were compared without spin–orbit coupling, which is strong on Rh, and can change which is lowest.", "r²SCAN can give a metal moments that are too large, or that the real one lacks, and can choose the wrong order."], "structure": {"cell": {"a": 2.705, "c": 11.132}, "sites": [["Co", "2a", 0, 0, 0], ["Rh", "2a", 0, 0, 0.3479], ["Pt", "2a", 0, 0, 0.6635]], "relaxed_in": "r²SCAN", "starting_structure": "a calculated one from the Alexandria database"}, "values": {"unscreened_plasma_energy_of_free_electrons_eV": 6.86, "least_unscreened_plasma_energy_over_polarisations_eV": 5.74, "polarisation_of_plasmon_and_onset": "across c", "lowest_plasmon_eV": null, "interband_onset_eV": null, "reflectance_percent": {"450 nm": 69, "550 nm": 72, "633 nm": 76, "650 nm": 76}, "permittivity_at_633_nm": {"ε1": -22, "ε2": 26}, "interband_ε2": {"0.5 eV": 104, "0.75 eV": 75, "1 eV": 60, "1.25 eV": 50, "1.5 eV": 46, "2 eV": 24, "3 eV": 12, "5 eV": 5.1}, "plasmonic_quality_−ε1/ε2_at_633_nm": 0.86, "colour_CIELAB": {"L*": 88, "a*": 1, "b*": 3, "C*": 3}, "sunlight_absorbed_by_an_opaque_piece_percent": 25, "daylight_through_a_10_nm_film_percent": 16, "width_of_hyperbolic_range_eV": 0.0, "absorption_of_a_small_sphere_in_water_um2_per_um3": {"400 to 700 nm": 11, "700 to 1350 nm": 2.4}, "mean_interband_ε2_from_800_to_2500_nm": 64}, "ground_state": {"method": "r²SCAN", "program": "dft", "energy_above_hull_meV_per_atom": 21, "magnetic_order": "ferromagnetic"}, "notes_on_the_results": {"notes": ["The free electrons' plasma energy is 6.86 eV (7.4 across c and 5.7 along c). The plasmon is given for light polarised across c, where the crystal conducts best. That polarisation's ε₁ first rises through zero at 9.37 eV, but with an ε₂ of 2.7 that is too damped to count as a plasmon. With such a loss a zero counts only if its width is under a fifth of its energy, and this one's width is 6.98 eV. That polarisation has no plasmon up to 24 eV.", "For light polarised across c, the ε₂ of the transitions between bands is already over 1 at 0.3 eV, the lowest energy that is looked at, so no onset is given.", "The absorption of a small sphere of it in water has no strong, clear peak between 0.5 and 5 eV, but rises to 101 μm² per μm³ by 5 eV. The sphere's plasmon needs ε₁ near −3.5 and a small ε₂."]}, "run_times": {"this_property": ["r²SCAN single point with independent-particle optics (3 atoms, 5,400 k-points, 59 bands, k·p interpolation between the k-points, spin-polarised): 4.0 min on 4 vCPUs (AMD EPYC)."]}}